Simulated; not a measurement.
{"formula": "MgAu2Sn", "space_group": "Cmcm", "property": "relaxed structure and formation energy", "method": {"name": "r²SCAN", "program": "dft", "known_error": "On alloys and other crystals with few anions or none in our tests, it missed measured formation enthalpies by 0.05 eV per atom and volumes by 1.5% on average. Its competing phases and elements may have used any of our builds. Put on one zero, their energies agreed within 0.13 meV per atom in nine of ten, but about one magnetic run in fifty ended in another state."}, "notes": ["A learned potential took the relaxation's first steps, and DFT finished it. No distortion of lower symmetry was looked for, except any that an order of spins or orbitals brings, so the crystal may be unstable against one.", "The values with spin–orbit coupling rest on a further run, with no atom moved. All the others leave it out.", "The hull is built from a list of measured and predicted phases of these elements, in the same method. Most of those were relaxed by a learned potential and then loosely by DFT, which in a few left the potential's cell as it was.", "In our tests the cohesive energies of 22 transition metals missed by 0.4 eV per atom on average, and a compound carries its elements' errors in proportion.", "The states at the Fermi level are averaged over about 0.1 eV.", "A label such as Au1 counts that element's sites, in the structure's order.", "The formation energy is relative to hcp Mg, fcc Au and grey Sn.", "r²SCAN puts grey tin, the reference for Sn, about 0.1 eV per atom too far below white tin, the metal (against the real difference in Mehl et al., arXiv:2010.07168). So a metal's formation energy can be about 0.1 eV too high for each Sn atom, as our fit to measured intermetallics also finds, with a wide scatter. That changes its energy above the hull only where elemental Sn is a competing phase."], "caution": "Some of these results are doubtful; see the notes after them.", "values": {"formation_energy_eV_per_atom": -0.327, "energy_above_hull_meV_per_atom": 66, "cohesive_energy_eV_per_atom": 3.28, "band_gap_eV": 0.0, "states_at_fermi_level_per_eV_per_atom": 0.32, "unenhanced_sommerfeld_coefficient_mJ_per_K2_per_mol_of_atoms": 0.76, "density_g_per_cm3": 11.29, "volume_Å3_per_atom": 19.74, "magnetic_order": "none", "formation_energy_with_spin_orbit_eV_per_atom": -0.328, "band_gap_with_spin_orbit_eV": 0.0, "states_at_fermi_level_with_spin_orbit_per_eV_per_atom": 0.33, "dimensions_of_bonding": 3, "is_polar": false, "nearest_neighbours_Å": {"Mg–Au": 2.81, "Au–Sn": 2.85}, "neighbours": {"Mg": "8 Au (2 at 2.81, 2 at 2.83 and 4 at 2.90 Å), 2 Mg at 3.11 Å and 2 Sn at 3.27 Å", "Au1": "6 Mg (2 at 2.83 and 4 at 2.90 Å), 4 Au (2 at 3.01 and 2 at 3.09 Å) and 2 Sn at 3.11 Å [cuboctahedron]", "Au2": "2 Mg at 2.81 Å, 5 Sn (1 at 2.85 and 4 at 2.91 Å) and 2 Au at 3.09 Å", "Sn": "7 Au (1 at 2.85, 4 at 2.91 and 2 at 3.11 Å) and 2 Mg at 3.27 Å"}, "shortest_distances_of_other_pairs_Å": {"Sn–Sn": 3.75}, "lowest_mixture_of_other_formulas": [{"formula": "MgAuSn", "space_group": "F-43m", "share_of_atoms": 0.5, "formation_energy_eV_per_atom": -0.473, "structure_is_from": "the Materials Project"}, {"formula": "MgAu3", "space_group": "Cmcm", "share_of_atoms": 0.333, "formation_energy_eV_per_atom": -0.408, "structure_is_from": "the Materials Project"}, {"formula": "AuSn", "space_group": "P6_3/mmc", "share_of_atoms": 0.167, "formation_energy_eV_per_atom": -0.13, "structure_is_from": "the Materials Project"}], "energy_above_that_mixture_meV_per_atom": 66}, "structure": {"cell": {"a": 3.749, "b": 19.104, "c": 4.411}, "sites": [["Mg", "4c", 0, 0.0574, 0.25], ["Au", "4c", 0, 0.4462, 0.25], ["Au", "4c", 0, 0.6672, 0.25], ["Sn", "4c", 0, 0.8165, 0.25]], "relaxed_in": "r²SCAN", "before_relaxation": {"source": "a calculated one from the Alexandria database", "space_group": "Cmcm", "cell": {"a": 3.678, "b": 19.703, "c": 4.5}, "sites": [["Mg", "4c", 0, 0.0563, 0.25], ["Au", "4c", 0, 0.4456, 0.25], ["Au", "4c", 0, 0.6647, 0.25], ["Sn", "4c", 0, 0.8131, 0.25]]}}, "notes_on_the_results": {"notes": ["Learned potentials relaxed some other structures of this formula and put them higher, and DFT didn't calculate them, so one may still be lower. The nearest is in space group Fm-3m, and is estimated to lie about 55 meV per atom higher.", "The relaxed crystal is itself among the listed phases, one from Alexandria.", "No lower state came from starting with parallel spins."]}, "run_times": {"relaxation_and_ground_state": ["The learned potential PET-MAD, first guess at the structure, which DFT may not use (8 atoms): 12 s on 4 vCPUs (AMD EPYC).", "r²SCAN single point, 5 runs (8 atoms): from 11 s (200 k-points, light settings) to 20 s (560 k-points) on 4 vCPUs (AMD EPYC), summing to 72 s.", "r²SCAN relaxation, 2 runs (8 atoms): 11 s (240 k-points, 6 steps) and 22 s (560 k-points, 5 steps) on 16 vCPUs (AMD EPYC).", "r²SCAN single point with band energies (8 atoms, 336 k-points, bands at 254 k-points): 10 s on 16 vCPUs (AMD EPYC).", "r²SCAN single point with density of states (8 atoms, 189 k-points, 1,512-point k-mesh for the density of states): 7 s on 16 vCPUs (AMD EPYC).", "r²SCAN+SOC single point with density of states (8 atoms, 189 k-points, 1,512-point k-mesh for the density of states): 32 s on 16 vCPUs (AMD EPYC).", "Together these used 27 vCPU-minutes."]}}